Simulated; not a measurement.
{"formula": "Cs2UCd2As4", "space_group": "C2/m", "property": "orbital make-up of the electronic states", "method": {"name": "r²SCAN+rVV10, with Löwdin's projections of the states", "program": "our DFT code", "known_error": "In our tests on 61 crystals, our DFT code and VASP agreed within 0.05 eV on a centre and 1 point on a share nine times in ten, but another choice of orbitals often changes a share by 10 to 60% of itself, and typically moves a centre by 0.1 eV, or by 0.3 for an early metal's d and 0.7 for a metal's p."}, "notes": ["Our DFT code projects the states on free atoms' orbitals, made orthogonal by Löwdin's method, and our own script averages over energy, so counts and shares are approximate.", "The remaining notes are on the crystal's structure and ground state.", "A partly filled 5f shell has several states in r²SCAN, and a calculation can end in one that is up to 0.1 eV per atom above the lowest, with another gap and another ranking of the magnetic orders.", "The ground state's moments on uranium are the spins alone, without the orbital moments that spin–orbit coupling brings. The real moments on uranium, and their order, may be quite different, or they may vanish.", "The ground state's band edges weren't searched for again with spin–orbit coupling, so its gap with that may be too wide. The ground state's two gaps alone don't show whether spin–orbit coupling has inverted the bands.", "With spin–orbit coupling a gap in r²SCAN+rVV10 is usually too narrow, unless the bands are inverted, so it needn't be nearer the real one than the gap without.", "r²SCAN+rVV10 can choose the wrong magnetic order, or give one to a crystal that really has none."], "caution": "The crystal's structure or ground state is in some doubt; see the notes after the results.", "structure": {"cell": {"a": 15.449, "b": 4.326, "c": 8.472, "beta": 107.1}, "sites": [["Cs", "4i", 0.1343, 0, 0.5656], ["U", "2a", 0, 0, 0], ["Cd", "4i", 0.3251, 0, 0.0194], ["As", "4i", 0.1866, 0, 0.1715], ["As", "4i", 0.4953, 0, 0.209]], "relaxed_in": "r²SCAN+rVV10", "starting_structure": "a calculated one from the Alexandria database"}, "values": {"filled_shells": null, "shares_of_the_band_edges_percent": null}, "ground_state": {"method": "r²SCAN+rVV10", "program": "our DFT code", "energy_above_hull_meV_per_atom": 72, "magnetic_order": "antiferromagnetic"}, "notes_on_the_results": {"notes": ["A run for this analysis departs from the ground state's: a moment differs by 1.26 μB. So one of the two isn't converged, or they are in different states. For that reason its figures, which follow, don't count as the crystal's values. Filled states per atom, of the shells that this analysis covers, with their centre, and in brackets their mean energies around the 10% and the 90% mark: Cs 5p, 6.0 electrons at −8.71 eV (−9.14 to −8.22); U 6d, 2.9 electrons at −3.21 eV (−10.01 to −0.81); U 5f, 2.7 electrons at −0.38 eV (−1.43 to 0.00); Cd 4d, 9.9 electrons at −8.27 eV (−9.05 to −7.78); As 4s, 1.7 electrons at −9.64 eV (−10.70 to −6.25); As 4p, 3.9 electrons at −1.41 eV (−3.86 to −0.24). Energies are from the valence-band top, and states are counted down to −12 eV, or −17 for Cs 5p, U 6d, Cd 4d, As 4s and As 4p. A shell may have gaps between its marks, and a little weight in a distant band can pull either one far out. The d shell of U is wide enough to take in part of its neighbours' states, so its count can be too high. The highest energy at which Cs 5p holds most of the states is −8.47 eV, with no empty range between that and the next filled states. In reality the 5f states of U are much changed by spin–orbit coupling and by correlation, which are left out, so their figures are only a rough guide.", "A run for this analysis departs from the ground state's: a moment differs by 1.26 μB. So one of the two isn't converged, or they are in different states. For that reason its figures, which follow, don't count as the crystal's values. States within 0.3 eV of the valence-band top: 57% As 4p, 34% U 5f, 2% U 6d, 1% Cd 4d and 5% in other orbitals. The highest filled state itself is 94% U 5f and 5% As 4p. States within 0.3 eV of the conduction-band bottom: 70% As 4p, 21% U 5f, 1% Cd 4d, 1% U 6d and 6% in other orbitals. The lowest empty state itself is 63% As 4p, 32% U 5f and 3% Cd 4d. The analysis covers only U 6d, U 5f, Cd 4d, As 4s and As 4p, so any other shell, such as the s of Cs, U and Cd, counts among the other orbitals, however large its part. In reality the 5f states of U are much changed by spin–orbit coupling and by correlation, which are left out, so their figures are only a rough guide.", "The remaining notes are on the crystal's structure and ground state.", "In r²SCAN+rVV10, a gap as narrow as this crystal's is often half the real one, or less.", "Spin–orbit coupling takes the ground state's largest spin moment from 0.41 to 0.16 μB."]}, "run_times": {"this_property": ["Our DFT code, r²SCAN+rVV10 single point with density of states, 2 runs (18 atoms, 448-point k-mesh for the density of states, spin-polarised): 5.9 min (180 k-points) and 6.1 min (4×4×4 k-mesh) on 16 vCPUs (Intel Xeon)."]}}